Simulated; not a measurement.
{"formula": "MgMn4S8", "space_group": "F-43m", "property": "plasma frequency and Fermi velocity", "method": {"name": "r²SCAN", "program": "The DFT code and BoltzTraP2 26.3.1", "known_error": "In our tests on 28 metals, its plasma frequencies missed the measured ones by 13% in the median and were mostly too high, most of all in the magnets Fe and FeSn, at 1.7 and 2.6 times the measured."}, "notes": ["BoltzTraP2 interpolated the bands from 84 irreducible k-points. The sums over the Fermi surface are at 300 K, without spin–orbit coupling. The plasma frequency is Drude's, unscreened. All electrons are taken to have one mean free path λ, which isn't calculated. Correlations that make electrons heavier are left out.", "These are the figures of the magnetic order that is given, and can change much with that order.", "The remaining notes are on the crystal's structure and ground state.", "Without a U, r²SCAN can turn an insulating sulfide or selenide with moments into a metal, as r²SCAN did GaV₄S₈ in our tests, though most such metals had no gap in HSE06 either.", "r²SCAN can give a metal moments that are too large, or that the real one lacks, and can choose the wrong order."], "caution": "The crystal's structure or ground state is in some doubt; see the notes after the results.", "structure": {"cell": {"a": 10.025}, "sites": [["Mg", "4a", 0, 0, 0], ["Mn", "16e", 0.3807, 0.3807, 0.3807], ["S", "16e", 0.1378, 0.1378, 0.1378], ["S", "16e", 0.617, 0.617, 0.617]], "relaxed_in": "r²SCAN", "starting_structure": "a calculated one from the Materials Project"}, "values": {"plasma_frequency_eV": 2.13, "rms_fermi_velocity_1e5_m_per_s": 3.39, "resistivity_times_mean_free_path_1e-16_ohm_m2": 38.1, "spin_polarisation_of_current_percent": 100}, "ground_state": {"method": "r²SCAN", "program": "dft", "energy_above_hull_meV_per_atom": 56, "magnetic_order": "ferromagnetic"}, "notes_on_the_results": {"notes": ["The mean plasma frequency is 2.13 eV for the majority spin and 0.00 eV for the minority spin, which add in squares. In these sums the two spins have 0.29 and 0.00 states per eV and atom. With one relaxation time, the current's spin polarisation is 100%, in favour of the majority spin.", "The remaining notes are on the crystal's structure and ground state.", "Another structure of this formula, one from the Materials Project in space group R-3m, lies 24 meV per atom below the crystal.", "The Mn ions lie on a symmetry axis and, by a rough count from the net moment, may have their d level partly filled, and no run started from a Jahn–Teller distortion that alternates from ion to ion. So r²SCAN could have missed a gap that needs such a distortion, or an order of the orbitals or charges."]}, "run_times": {"this_property": ["r²SCAN single point with band energies, 5 runs (13 atoms, 7×7×7 k-mesh, spin-polarised): from 14 s (bands at 45 k-points) to 91 s (bands at 320 k-points) on 16 vCPUs (Intel Xeon), summing to 3.6 min.", "BoltzTraP2, band interpolation and Boltzmann transport, 3 runs (13 atoms, 9 bands): from 5 s (45 irreducible k-points) to 7 s (84 irreducible k-points) on 4 vCPUs (Intel Xeon), summing to 18 s.", "Together these used 60 vCPU-minutes."]}}